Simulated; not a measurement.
{"formula": "Ag2SnTeS2", "space_group": "Imm2", "property": "surface energy and band edges", "of": {"face": "(1 1 0)", "termination": "half a plane of Sn, with S at 0.67 Å beneath it as cut"}, "method": {"name": "r²SCAN+rVV10 on a slab", "program": "dft"}, "notes": ["The cut leaves half of one plane on each side, and a face that ends in a whole plane can have very different values.", "The cut breaks 5.1 Ag–S (2.52 Å), 2.5 Sn–S (2.39 Å) and 2.5 Sn–Te (2.81 Å) bonds per nm², for the two new faces together.", "The slab is bare and stoichiometric. A learned potential (PET-OMat) chose its cut and starting positions, from which r²SCAN+rVV10 relaxed it.", "The values leave out spin–orbit coupling.", "The remaining notes are on the crystal's structure and ground state.", "r²SCAN+rVV10 puts Cu's and Ag's filled d levels too high, so such a compound's gap is typically 0.6 to 1.1 eV too narrow, and can close."], "caution": "Some of these results are doubtful; see the notes after them.", "structure": {"cell": {"a": 4.295, "b": 12.346, "c": 6.053}, "sites": [["Ag", "4d", 0, 0.3155, 0], ["Sn", "2a", 0, 0, 0.0825], ["Te", "2b", 0, 0.5, 0.284], ["S", "4d", 0, 0.1661, 0.286]], "relaxed_in": "r²SCAN+rVV10", "starting_structure": "a calculated one, made by putting other elements into a structure from the Materials Project or the Crystallography Open Database and relaxing it with the learned potential PET-OMat", "slab": {"atoms": 48, "thickness_A": 16.2, "surface_cell": {"a": 6.05, "b": 13.07, "gamma": 90.0}}}, "values": {"surface_energy_J_per_m2": null, "ionisation_energy_eV": null, "electron_affinity_eV": null}, "ground_state": {"method": "r²SCAN+rVV10", "program": "dft", "energy_above_hull_meV_per_atom": 67, "magnetic_order": "none"}, "notes_on_the_results": {"notes": ["More than 3.5 Å below the face, neighbouring atoms move 0.5 Å against each other as the slab relaxes, so it may no longer be a piece of this crystal. So its figures are unreliable, and none is given as a value."], "on_the_method": {"known_error": "None applies, since it gives no value."}}, "run_times": {"this_property": ["The learned potential PET-OMat, first guess at the structure, which DFT may not use (6 atoms): 7 s on 4 vCPUs (Intel Xeon).", "The learned potential PET-OMat, screening and relaxations of candidate slabs, 5 runs (at most 128 atoms): from 23 s (1 face) to 2.5 min (14 faces) on 16 vCPUs, summing to 6.2 min.", "r²SCAN+rVV10 single point, 16 runs: from 18 s (12 atoms, 112 k-points) to 6.7 min (84 atoms, 32 k-points, cell with vacuum) on 16 vCPUs (AMD EPYC), summing to 29 min.", "r²SCAN+rVV10 single point, 8 runs: from 16 s (6 atoms, 160 k-points) to 47 s (18 atoms, 35 k-points, cell with vacuum) on 4 vCPUs (AMD EPYC), summing to 3.8 min.", "r²SCAN+rVV10 relaxation in a fixed cell, 3 runs (cell with vacuum): from 26 s (24 atoms, 24 k-points, 4 steps) to 89 s (48 atoms, 8 k-points, 7 steps) on 16 vCPUs (AMD EPYC), summing to 2.5 min.", "r²SCAN+rVV10 single point with band energies (24 atoms, 35 k-points, bands at 26 k-points, cell with vacuum): 50 s on 16 vCPUs (AMD EPYC).", "r²SCAN+rVV10 single point with band energies (6 atoms, 135 k-points, bands at 1 k-point): 9 s on 4 vCPUs (AMD EPYC).", "HSE06 single point with band energies (6 atoms, 135 k-points, bands at 4 k-points): 42 s on 16 vCPUs (Intel Xeon).", "HSE06 single point, 2 runs: 60 s (6 atoms, 135 k-points) and 2.9 min (18 atoms, 12 k-points, cell with vacuum) on 16 vCPUs.", "Together these used 12 vCPU-hours.", "These runs were for 7 cuts of its faces together."]}}